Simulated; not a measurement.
{"formula": "RbBO2", "space_group": "R-3c", "property": "formation and cohesive energy", "units": {"formation energy": "eV per atom", "cohesive energy": "eV per atom"}, "notes": ["The measured volume is a single paper's, mostly at room temperature, and other papers' can differ from it by 1 or 2%.", "These energies are for 0 K, without zero-point motion, and without spin–orbit coupling unless their method names it.", "The starting structure is a measured one from the Crystallography Open Database, with 24 atoms in the primitive cell.", "A method without structure_from relaxed the crystal itself. Its time sums all of its runs on this crystal, with any search of magnetic orders. A method with structure_from starts from that ground state, whose runs its time leaves out, and so does one with relaxed_again_from, which then relaxes the crystal by its own method. Runs on elements and free atoms, which many crystals share, are mostly left out too. Machines differ, so like runs' times can differ severalfold. K-points are counted before symmetry."], "calculated": {"learned potentials": [{"method": "MACE-MPA-0 (a learned potential that was trained on PBE), at its own relaxed structure and not DFT's", "program": "UPET 0.3.1; MACE 0.3.16; ASE 3.30", "values": {"formation energy": -2.238}, "vCPU_hours": 0.63, "longest_run": "The learned potentials MACE-MPA-0, PET-MAD, PET-OMat and PET-OMATPES, relaxation in each (88 atoms): 3.0 min on 4 vCPUs (Intel Xeon)", "time_is_shared_with": ["PET-MAD", "PET-OMATPES", "PET-OMat"]}, {"method": "PET-MAD (a learned potential that was trained on r²SCAN), at its own relaxed structure and not DFT's", "program": "UPET 0.3.1; MACE 0.3.16; ASE 3.30", "values": {"formation energy": -2.456}, "vCPU_hours": 0.63, "longest_run": "The learned potentials MACE-MPA-0, PET-MAD, PET-OMat and PET-OMATPES, relaxation in each (88 atoms): 3.0 min on 4 vCPUs (Intel Xeon)", "time_is_shared_with": ["PET-OMATPES", "PET-OMat", "MACE-MPA-0"]}, {"method": "PET-OMat (a learned potential that was trained on PBE), at its own relaxed structure and not DFT's", "program": "UPET 0.3.1; MACE 0.3.16; ASE 3.30", "values": {"formation energy": -2.272}, "vCPU_hours": 0.63, "longest_run": "The learned potentials MACE-MPA-0, PET-MAD, PET-OMat and PET-OMATPES, relaxation in each (88 atoms): 3.0 min on 4 vCPUs (Intel Xeon)", "time_is_shared_with": ["PET-MAD", "PET-OMATPES", "MACE-MPA-0"]}, {"method": "PET-OMATPES (a learned potential that was trained on r²SCAN), at its own relaxed structure and not DFT's", "program": "UPET 0.3.1; MACE 0.3.16; ASE 3.30", "values": {"formation energy": -2.462}, "vCPU_hours": 0.63, "longest_run": "The learned potentials MACE-MPA-0, PET-MAD, PET-OMat and PET-OMATPES, relaxation in each (88 atoms): 3.0 min on 4 vCPUs (Intel Xeon)", "time_is_shared_with": ["PET-MAD", "PET-OMat", "MACE-MPA-0"]}], "the local density approximation": [{"method": "LDA", "program": "our DFT code", "notes": ["Its PAW files were made for PBE, and in tests two programs' LDA formation energies typically differed by 0.01 eV per atom, and by 0.02 in oxides."], "values": {"formation energy": -2.524}, "volume_above_measured_percent": -7.8, "vCPU_hours": 0.066, "longest_run": "Our DFT code, LDA single point (24 atoms, 3×3×3 k-mesh, spin-polarised): 10 s on 4 vCPUs (AMD EPYC)"}], "GGAs": [{"method": "BLYP", "program": "our DFT code", "values": {"formation energy": -2.39}, "volume_above_measured_percent": 10.3, "vCPU_hours": 0.081, "longest_run": "Our DFT code, BLYP single point (24 atoms, 5×5×5 k-mesh): 9 s on 4 vCPUs (AMD EPYC)"}, {"method": "PBE", "program": "VASP 6.6.1", "values": {"formation energy": -2.268}, "volume_above_measured_percent": 6.1}, {"method": "PBE", "program": "our DFT code", "values": {"formation energy": -2.267}, "volume_above_measured_percent": 6.2, "vCPU_hours": 0.074, "longest_run": "Our DFT code, PBE single point (24 atoms, 3×3×3 k-mesh, spin-polarised): 11 s on 4 vCPUs (AMD EPYC)"}, {"method": "PBEsol", "program": "our DFT code", "values": {"formation energy": -2.308}, "volume_above_measured_percent": -0.8, "vCPU_hours": 0.064, "longest_run": "Our DFT code, PBEsol single point (24 atoms, 5×5×5 k-mesh): 9 s on 4 vCPUs (AMD EPYC)"}, {"method": "PBEsol", "program": "VASP 6.6.1", "values": {"formation energy": -2.311}, "volume_above_measured_percent": -0.6}, {"method": "revPBE", "program": "our DFT code", "values": {"formation energy": -2.166}, "volume_above_measured_percent": 14.0, "vCPU_hours": 0.089, "longest_run": "Our DFT code, revPBE single point (24 atoms, 5×5×5 k-mesh): 10 s on 4 vCPUs (AMD EPYC)"}, {"method": "RPBE", "program": "our DFT code", "values": {"formation energy": -2.163}, "volume_above_measured_percent": 15.7, "vCPU_hours": 0.077, "longest_run": "Our DFT code, RPBE single point (24 atoms, 3×3×3 k-mesh, spin-polarised): 11 s on 4 vCPUs (AMD EPYC)"}], "GGAs with dispersion forces": [{"method": "BEEF-vdW", "program": "VASP 6.6.1", "values": {"formation energy": -2.302}, "volume_above_measured_percent": 7.6}, {"method": "optB86b-vdW", "program": "VASP 6.6.1", "values": {"formation energy": -2.401}, "volume_above_measured_percent": -1.4}, {"method": "optB88-vdW", "program": "VASP 6.6.1", "values": {"formation energy": -2.481}, "volume_above_measured_percent": -1.2}, {"method": "PBE+D3", "program": "our DFT code", "values": {"formation energy": -2.316}, "volume_above_measured_percent": 0.9, "vCPU_hours": 0.061, "longest_run": "Our DFT code, PBE+D3 single point (24 atoms, 5×5×5 k-mesh): 9 s on 4 vCPUs (AMD EPYC)"}, {"method": "rev-vdW-DF2", "program": "VASP 6.6.1", "values": {"formation energy": -2.389}, "volume_above_measured_percent": -0.8}, {"method": "revPBE+D3", "program": "our DFT code", "values": {"formation energy": -2.246}, "volume_above_measured_percent": 3.3, "vCPU_hours": 0.092, "longest_run": "Our DFT code, revPBE+D3 single point with band energies (24 atoms, 3×3×3 k-mesh, bands at 42 k-points): 11 s on 16 vCPUs (AMD EPYC)"}, {"method": "rVV10", "program": "VASP 6.6.1", "values": {"formation energy": -2.405}, "volume_above_measured_percent": -0.7}, {"method": "vdW-DF-cx", "program": "VASP 6.6.1", "values": {"formation energy": -2.346}, "volume_above_measured_percent": -0.8}, {"method": "vdW-DF2", "program": "VASP 6.6.1", "values": {"formation energy": -2.522}, "volume_above_measured_percent": 4.4}, {"method": "vdW-DF3-opt2", "program": "VASP 6.6.1", "values": {"formation energy": -2.413}, "volume_above_measured_percent": -2.0}, {"method": "BEEF-vdW, with its ensemble's spread", "program": "VASP 6.6.1", "relaxed_again_from": "r²SCAN", "uncertainty_of_the_calculation": {"formation energy": 0.22}, "values": {"formation energy": -2.302}}], "meta-GGAs": [{"method": "LAK", "program": "VASP 6.6.1", "values": {"formation energy": -2.448}, "volume_above_measured_percent": -1.5}, {"method": "MS2", "program": "VASP 6.6.1", "values": {"formation energy": -2.306}, "volume_above_measured_percent": -0.1}, {"method": "revTPSS", "program": "VASP 6.6.1", "notes": ["In our tests this functional took one or more elements, which it isn't run on, to energies that seem too low by over 0.1 eV per atom. A compound could do the same."], "values": {"formation energy": -2.26}, "volume_above_measured_percent": 3.9}, {"method": "r²SCAN", "program": "our DFT code", "values": {"formation energy": -2.44, "cohesive energy": 5.6}, "volume_above_measured_percent": 0.0, "vCPU_hours": 0.12, "longest_run": "Our DFT code, r²SCAN single point (24 atoms, 3×3×3 k-mesh, spin-polarised): 16 s on 4 vCPUs (AMD EPYC)"}, {"method": "r²SCAN", "program": "VASP 6.6.1", "values": {"formation energy": -2.44, "cohesive energy": 5.57}, "volume_above_measured_percent": 0.1}, {"method": "r²SCAN", "program": "ABINIT 10.8.3", "notes": ["With this program's PAW files, the formation energies of some oxides, nitrides and fluorides lay 0.04 to 0.07 eV per atom from another program's in tests."], "values": {"formation energy": -2.427}, "volume_above_measured_percent": 0.8}, {"method": "r²SCAN+D3", "program": "our DFT code", "values": {"formation energy": -2.468}, "volume_above_measured_percent": -2.2, "vCPU_hours": 0.11, "longest_run": "Our DFT code, r²SCAN+D3 single point (24 atoms, 5×5×5 k-mesh): 11 s on 4 vCPUs (AMD EPYC)"}, {"method": "r²SCAN+D4", "program": "our DFT code", "values": {"formation energy": -2.453}, "volume_above_measured_percent": -1.4, "vCPU_hours": 0.1, "longest_run": "Our DFT code, r²SCAN+D4 single point (24 atoms, 3×3×3 k-mesh, spin-polarised): 13 s on 4 vCPUs (AMD EPYC)"}, {"method": "r²SCAN+rVV10", "program": "our DFT code", "values": {"formation energy": -2.475, "cohesive energy": 5.68}, "volume_above_measured_percent": -3.0, "vCPU_hours": 0.12, "longest_run": "Our DFT code, r²SCAN+rVV10 single point (24 atoms, 3×3×3 k-mesh, spin-polarised): 10 s on 4 vCPUs (AMD EPYC)"}], "hybrid functionals": [{"method": "B3LYP", "program": "our DFT code", "values": {"formation energy": -2.483}, "volume_above_measured_percent": 6.1, "vCPU_hours": 0.31, "longest_run": "Our DFT code, B3LYP single point with band energies (24 atoms, 3×3×3 k-mesh, bands at 1 k-point): 22 s on 16 vCPUs (AMD EPYC)"}, {"method": "HSE06", "program": "our DFT code", "values": {"formation energy": -2.339}, "volume_above_measured_percent": 3.1, "vCPU_hours": 0.28, "longest_run": "Our DFT code, HSE06 relaxation (24 atoms, 2×2×2 k-mesh, 7 steps): 18 s on 16 vCPUs (AMD EPYC)"}, {"method": "HSE06", "program": "VASP 6.6.1", "values": {"formation energy": -2.343}, "volume_above_measured_percent": 2.5}, {"method": "HSE06+D3", "program": "our DFT code", "values": {"formation energy": -2.413}, "volume_above_measured_percent": -3.3, "vCPU_hours": 0.26, "longest_run": "Our DFT code, HSE06+D3 relaxation (24 atoms, 2×2×2 k-mesh, 4 steps): 17 s on 16 vCPUs (AMD EPYC)"}, {"method": "HSEsol", "program": "our DFT code", "values": {"formation energy": -2.386}, "volume_above_measured_percent": -2.0, "vCPU_hours": 0.5, "longest_run": "Our DFT code, HSEsol relaxation (24 atoms, 2×2×2 k-mesh, 5 steps): 58 s on 16 vCPUs (AMD EPYC)"}, {"method": "PBE0", "program": "our DFT code", "values": {"formation energy": -2.346}, "volume_above_measured_percent": 2.9, "vCPU_hours": 0.3, "longest_run": "Our DFT code, PBE0 single point with band energies (24 atoms, 3×3×3 k-mesh, bands at 2 k-points): 20 s on 16 vCPUs (AMD EPYC)"}, {"method": "r²SCAN0", "program": "our DFT code", "values": {"formation energy": -2.467}, "volume_above_measured_percent": -1.0, "vCPU_hours": 0.36, "longest_run": "Our DFT code, r²SCAN0 single point with band energies (24 atoms, 3×3×3 k-mesh, bands at 1 k-point): 32 s on 16 vCPUs (AMD EPYC)"}, {"method": "r²SCANh", "program": "our DFT code", "values": {"formation energy": -2.452}, "volume_above_measured_percent": -0.2, "vCPU_hours": 0.26, "longest_run": "Our DFT code, r²SCAN single point (24 atoms, 3×3×3 k-mesh, spin-polarised): 16 s on 4 vCPUs (AMD EPYC)"}], "the RPA": [{"method": "RPA", "program": "VASP 6.6.1", "structure_from": "r²SCAN", "uncertainty_of_the_calculation": {"formation energy": 0.03}, "notes": ["The RPA's orbitals, r²SCAN's and not PBEsol's, were chosen here partly because they matched measured energies and volumes slightly better, in tests that may have included this crystal."], "values": {"formation energy": -2.49}}], "quantum Monte Carlo and coupled clusters": [{"method": "diffusion Monte Carlo", "program": "QMCPACK 4.4.0; Quantum ESPRESSO 7.5", "structure_from": "r²SCAN", "uncertainty_of_the_calculation": {"cohesive energy": 0.08}, "values": {"cohesive energy": 5.61}}]}, "without_a_value": [{"methods": ["AM05 in VASP"], "why": "It ran, and gave no value of this that we count. Its report says: Elemental O couldn't be calculated in AM05, so there is no formation energy."}, {"methods": ["SCAN in VASP"], "why": "Our set-up doesn't run it."}, {"methods": ["r²SCAN-L in VASP"], "why": "Our set-up doesn't run it."}, {"methods": ["OFR2 in VASP"], "why": "Our set-up doesn't run it."}, {"methods": ["AFQMC on cohesion, on r²SCAN in our DFT code"], "why": "Our set-up doesn't run it: Its cell has over 96 electrons to be walked, which is too many for the memory that a run is given here, in the larger basis that a cohesive energy needs."}]}